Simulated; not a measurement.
{"formula": "Sn2TeSe3", "space_group": "Pm", "property": "band gap under pressure", "method": {"name": "r²SCAN+rVV10, from cells of slightly less and more volume with the shape and atoms relaxed, at 0 K", "program": "dft", "known_error": "In our tests of r²SCAN on nine mostly stiff crystals without moments, the gap's dE/d ln V was on average 1.0 eV from the measured one and its dE/dP 7 meV per GPa, though a soft crystal's error per GPa can be many times that."}, "notes": ["Its molecules, chains or layers are only weakly bound to one another, so the modulus, and any slope per GPa, is rough.", "The slopes leave out spin–orbit coupling, which can change them."], "caution": "Some of these results are doubtful; see the notes after them.", "structure": {"cell": {"a": 6.366, "b": 3.909, "c": 6.744, "beta": 90.17}, "sites": [["Sn", "1a", 0, 0, 0], ["Sn", "1b", 0.0086, 0.5, 0.5063], ["Te", "1a", 0.7233, 0, 0.3393], ["Se", "1a", 0.2522, 0, 0.6741], ["Se", "1b", 0.2475, 0.5, 0.1677], ["Se", "1b", 0.7596, 0.5, 0.832]], "relaxed_in": "r²SCAN+rVV10", "starting_structure": "a calculated one from the Open Quantum Materials Database"}, "values": {"gap_slope_with_pressure_meV_per_GPa": -39.8, "gap_slope_with_log_volume_eV": 0.94, "least_direct_gap_slope_with_log_volume_eV": 0.26, "hydrostatic_bulk_modulus_GPa": 23.6}, "ground_state": {"method": "r²SCAN+rVV10", "program": "dft", "energy_above_hull_meV_per_atom": 31, "band_gap_eV": 0.1, "band_gap_with_spin_orbit_eV": 0.08, "magnetic_order": "none"}, "notes_on_the_results": {"notes": ["With 1% less and more volume (steps of 0.01 in ln V), and the shape and atoms relaxed, the pressure changes by +0.25 and −0.22 GPa, which is a bulk modulus of 23.6 GPa. Each 1% of volume changes a by 0.81%, b by 0.10% and c by 0.10%, and the angles too.", "The r²SCAN+rVV10 gap changes by −10 meV when squeezed and by +9 meV when stretched, so dE/d ln V is 0.94 eV and dE/dP is −39.8 meV per GPa.", "The least direct gap changes by −3 meV when squeezed and by +2 meV when stretched, so its dE/d ln V is 0.26 eV and its dE/dP is −11.2 meV per GPa.", "A slope of under 1 eV in the volume is within the method's error, so even its sign is unsure.", "The remaining notes are on the crystal's structure and ground state.", "In r²SCAN+rVV10, a gap as narrow as this crystal's is often half the real one, or less."]}, "run_times": {"this_property": ["r²SCAN+rVV10 relaxation in a fixed cell, 7 runs (6 atoms, 216 k-points): from 9 s (1 step) to 22 s (5 steps) on 16 vCPUs (AMD EPYC), summing to 1.9 min.", "r²SCAN+rVV10 single point with band energies, 3 runs (6 atoms): from 11 s (144 k-points, bands at 216 k-points) to 12 s (144 k-points, bands at 227 k-points) on 16 vCPUs (AMD EPYC), summing to 34 s.", "Together these used 39 vCPU-minutes."]}}